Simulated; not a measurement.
{"material": "amorphous Ga₀.₆Nb₀.₄O₁.₉ on Si", "family": "amorphous insulators on silicon, germanium and other cubic channels", "design": {"channel": "Si", "host": "Ga", "guest": "Nb", "share": 0.4, "nitrogen": 0}, "what": "one cell of amorphous Ga₀.₆Nb₀.₄O₁.₉", "formula": "Ga23Nb15O72", "method": "Quenched from the melt with the learned potential PET-MAD, which also gave the vibrations, and relaxed with its cell in r²SCAN (our DFT code). The gap with vibrations is from one snapshot, so its difference from the gap at rest is noisy. A gap is at Γ. It passes over one filled level for every 20 anions, and up to as many empty ones that are spread over fewer than ten atoms. The optical permittivity is from r²SCAN in VASP.", "check_against_measurements": {"summary": "This method failed its check, against internal photoemission from one group on 12 channels and photoemission from seven groups on silicon. Between channels, a change in the insulator's conduction edge over the channel's valence edge was 0.68 eV off (root mean square), where 0.5 was allowed and predicting no change gives 0.70. A change of insulator was 0.69 eV off for electrons, against 0.64, and 0.87 for holes, against 0.92. Without silica, both were about twice as far off as predicting no change. Against internal photoemission, the conduction edges of insulators other than silica lay 0.5 eV too low on silicon, on average, and 0.5 eV too high on germanium. Barriers for holes were 0.7 eV too high on average, and Al₂O₃'s and HfO₂'s on silicon 0.9 to 2.3 eV too high. Nine of the alloy channels weren't compared, SiGe among them. The channel's gap, which the barrier for electrons subtracts, is unchecked, as are the density, the permittivity and the bonds.", "properties": {}}, "caveats": ["By our own rule, a cell is partly crystallised if its cations' strongest Bragg peak is over half a perfect crystal's. Glassy ones have 0.15 to 0.4 of it, and some lie between.", "The hybrid's gaps of these glasses can miss those of real films by about 2 eV either way. Silica's is 9.9 eV against a measured 8.9 (Afanas'ev and Stesmans, 2000)."], "quench_ps": 14.4, "partly_crystallised": false, "density_g_cm3": 4.097, "optical_permittivity_zz": 3.302, "gap_ev": {"r2scan": 3.745, "hse06": 4.834, "dielectric_dependent_pbe0": 6.104, "dielectric_dependent_pbe0_with_vibrations": 5.693}, "cations": {"Ga": {"anions_around": 4.348, "median_bond_angstrom": 1.88}, "Nb": {"anions_around": 5.667, "median_bond_angstrom": 1.957}}, "largest_force_left_ev_angstrom": 0.019, "structure_from_learned_potential": {"lattice_angstrom": [[11.985, 0.0, 0.0], [0.0, 11.985, 0.0], [0.0, 0.0, 11.985]], "sites_fractional": [["O", 0.643, 0.3892, 0.6381], ["Ga", 0.8466, 0.4895, 0.1157], ["O", 0.4697, 0.8938, 0.6429], ["O", 0.454, 0.645, 0.7326], ["Ga", 0.4354, 0.0025, 0.1788], ["O", 0.6054, 0.5934, 0.5734], ["Ga", 0.6809, 0.3602, 0.9093], ["O", 0.271, 0.9937, 0.7305], ["O", 0.2071, 0.4056, 0.4945], ["Nb", 0.4279, 0.6241, 0.5845], ["O", 0.5674, 0.2342, 0.5257], ["Nb", 0.1738, 0.768, 0.4613], ["O", 0.4391, 0.0817, 0.8856], ["Nb", 0.9556, 0.5452, 0.763], ["O", 0.0878, 0.8607, 0.375], ["O", 0.3449, 0.2179, 0.4654], ["O", 0.6746, 0.7273, 0.7281], ["Nb", 0.6634, 0.7277, 0.4894], ["Ga", 0.4932, 0.3441, 0.6029], ["O", 0.4858, 0.1429, 0.2759], ["O", 0.8429, 0.6415, 0.0762], ["Ga", 0.0576, 0.2157, 0.2055], ["Ga", 0.7455, 0.8941, 0.0346], ["O", 0.0506, 0.514, 0.6499], ["Nb", 0.958, 0.0108, 0.9617], ["O", 0.6845, 0.8015, 0.1394], ["O", 0.1126, 0.2416, 0.0657], ["O", 0.0637, 0.6554, 0.478], ["Ga", 0.6092, 0.9902, 0.6019], ["Ga", 0.4213, 0.8947, 0.4679], ["O", 0.0683, 0.2825, 0.8048], ["O", 0.7673, 0.7938, 0.9197], ["O", 0.6972, 0.0148, 0.9519], ["O", 0.2771, 0.7214, 0.3554], ["O", 0.918, 0.0532, 0.4389], ["Nb", 0.1632, 0.9953, 0.6112], ["O", 0.4381, 0.8405, 0.1317], ["Nb", 0.8392, 0.7918, 0.7738], ["O", 0.8423, 0.8808, 0.6484], ["Ga", 0.0494, 0.0068, 0.3669], ["O", 0.7379, 0.0843, 0.599], ["Ga", 0.1937, 0.5075, 0.6042], ["Nb", 0.9753, 0.3192, 0.9403], ["O", 0.6228, 0.481, 0.8245], ["O", 0.8659, 0.2468, 0.6815], ["O", 0.5787, 0.028, 0.7514], ["O", 0.8107, 0.675, 0.5309], ["Nb", 0.5922, 0.1175, 0.9043], ["Ga", 0.8799, 0.0152, 0.5873], ["O", 0.4509, 0.8423, 0.867], ["O", 0.6568, 0.2296, 0.8087], ["O", 0.6719, 0.8764, 0.5179], ["O", 0.9526, 0.391, 0.0823], ["Ga", 0.9139, 0.2169, 0.414], ["O", 0.1972, 0.8335, 0.1567], ["O", 0.5841, 0.3553, 0.2169], ["O", 0.6736, 0.7131, 0.3421], ["O", 0.7043, 0.4743, 0.0317], ["O", 0.387, 0.9291, 0.3143], ["O", 0.7621, 0.5287, 0.2406], ["O", 0.2671, 0.6423, 0.5759], ["O", 0.277, 0.2419, 0.903], ["O", 0.1069, 0.9964, 0.9888], ["Ga", 0.5442, 0.7345, 0.1058], ["O", 0.7868, 0.2768, 0.4723], ["O", 0.8814, 0.9488, 0.0796], ["Ga", 0.5464, 0.7314, 0.8219], ["Nb", 0.7317, 0.2517, 0.6113], ["Ga", 0.32, 0.8086, 0.2357], ["O", 0.2974, 0.0642, 0.1171], ["O", 0.8365, 0.3543, 0.8907], ["O", 0.4077, 0.2773, 0.7087], ["O", 0.9259, 0.2409, 0.2691], ["O", 0.0908, 0.8658, 0.6001], ["O", 0.4808, 0.7427, 0.4839], ["Ga", 0.2601, 0.2016, 0.048], ["Nb", 0.2612, 0.2908, 0.7598], ["Ga", 0.0208, 0.2231, 0.6675], ["Nb", 0.4227, 0.9619, 0.7756], ["O", 0.1541, 0.0707, 0.4686], ["O", 0.3735, 0.287, 0.1111], ["O", 0.0741, 0.055, 0.2243], ["O", 0.0268, 0.2584, 0.5126], ["O", 0.1639, 0.2566, 0.3113], ["O", 0.5237, 0.6055, 0.1786], ["O", 0.0124, 0.0639, 0.6597], ["O", 0.5841, 0.6787, 0.9615], ["O", 0.9262, 0.1631, 0.9526], ["Ga", 0.7344, 0.6341, 0.9662], ["Ga", 0.623, 0.4957, 0.1769], ["Ga", 0.7798, 0.6932, 0.2211], ["Nb", 0.1945, 0.2565, 0.4603], ["O", 0.918, 0.9215, 0.8417], ["O", 0.2482, 0.4414, 0.7348], ["O", 0.2775, 0.888, 0.5228], ["O", 0.8026, 0.6045, 0.8288], ["O", 0.9051, 0.7272, 0.2955], ["O", 0.4258, 0.4729, 0.5547], ["Ga", 0.4784, 0.1574, 0.4281], ["Ga", 0.1699, 0.9746, 0.1282], ["O", 0.5995, 0.2605, 0.003], ["O", 0.1892, 0.2017, 0.6429], ["Ga", 0.9245, 0.6814, 0.4325], ["O", 0.834, 0.4789, 0.672], ["Nb", 0.512, 0.2389, 0.1467], ["Nb", 0.6947, 0.5411, 0.7031], ["O", 0.0175, 0.4815, 0.8851], ["O", 0.5333, 0.0828, 0.0847], ["O", 0.5095, 0.0204, 0.4845], ["O", 0.9705, 0.7066, 0.7579]]}, "structure_after_r2scan": {"lattice_angstrom": [[12.024, 0.251, -0.043], [0.251, 11.754, 0.275], [-0.043, 0.275, 11.912]], "sites_fractional": [["O", 0.6282, 0.3881, 0.6449], ["Ga", 0.8536, 0.4662, 0.1287], ["O", 0.4776, 0.8949, 0.654], ["O", 0.4582, 0.6423, 0.736], ["Ga", 0.4373, 0.002, 0.1781], ["O", 0.6019, 0.5969, 0.5737], ["Ga", 0.7004, 0.3547, 0.9119], ["O", 0.2745, 0.0089, 0.7247], ["O", 0.1915, 0.4235, 0.4849], ["Nb", 0.4218, 0.6333, 0.5868], ["O", 0.5626, 0.2463, 0.5109], ["Nb", 0.1735, 0.7779, 0.4724], ["O", 0.4434, 0.0882, 0.8866], ["Nb", 0.9438, 0.5167, 0.7768], ["O", 0.077, 0.8657, 0.3814], ["O", 0.3339, 0.233, 0.4396], ["O", 0.6714, 0.7301, 0.7304], ["Nb", 0.6647, 0.7315, 0.4936], ["Ga", 0.487, 0.3502, 0.5932], ["O", 0.487, 0.1362, 0.2706], ["O", 0.8502, 0.623, 0.0861], ["Ga", 0.0383, 0.2392, 0.1922], ["Ga", 0.7576, 0.8814, 0.038], ["O", 0.027, 0.4854, 0.6534], ["Nb", 0.9593, 0.0012, 0.9556], ["O", 0.6932, 0.7889, 0.143], ["O", 0.1169, 0.2371, 0.0521], ["O", 0.0718, 0.6508, 0.502], ["Ga", 0.6075, 0.9933, 0.6032], ["Ga", 0.4212, 0.9049, 0.4677], ["O", 0.0716, 0.2705, 0.7968], ["O", 0.7787, 0.7828, 0.9236], ["O", 0.7056, 0.0067, 0.9522], ["O", 0.277, 0.7273, 0.3688], ["O", 0.9129, 0.0611, 0.4392], ["Nb", 0.1655, 0.0058, 0.6059], ["O", 0.4427, 0.8384, 0.1399], ["Nb", 0.8412, 0.7804, 0.7738], ["O", 0.8442, 0.8793, 0.6487], ["Ga", 0.0426, 0.0187, 0.3616], ["O", 0.734, 0.0885, 0.5979], ["Ga", 0.1624, 0.5276, 0.5924], ["Nb", 0.9984, 0.3053, 0.9372], ["O", 0.6209, 0.4761, 0.8349], ["O", 0.8655, 0.2435, 0.6806], ["O", 0.579, 0.0346, 0.7523], ["O", 0.8121, 0.6769, 0.546], ["Nb", 0.5988, 0.1154, 0.9044], ["Ga", 0.8794, 0.018, 0.5889], ["O", 0.4471, 0.8438, 0.8748], ["O", 0.6732, 0.2279, 0.8121], ["O", 0.6694, 0.8845, 0.5116], ["O", 0.9623, 0.3676, 0.091], ["Ga", 0.9006, 0.2275, 0.4101], ["O", 0.1991, 0.8397, 0.1644], ["O", 0.5887, 0.341, 0.2223], ["O", 0.6837, 0.7073, 0.3487], ["O", 0.7154, 0.4606, 0.0402], ["O", 0.3847, 0.9336, 0.315], ["O", 0.7676, 0.5075, 0.2521], ["O", 0.2618, 0.6541, 0.5897], ["O", 0.2785, 0.2551, 0.8934], ["O", 0.1078, 0.9926, 0.9838], ["Ga", 0.5506, 0.7313, 0.1101], ["O", 0.7792, 0.2941, 0.4743], ["O", 0.8912, 0.937, 0.0796], ["Ga", 0.5434, 0.7323, 0.8243], ["Nb", 0.7285, 0.2571, 0.614], ["Ga", 0.3231, 0.81, 0.2432], ["O", 0.2991, 0.0661, 0.1124], ["O", 0.8567, 0.3718, 0.8832], ["O", 0.4012, 0.2726, 0.6923], ["O", 0.9052, 0.2415, 0.2626], ["O", 0.0982, 0.8705, 0.6058], ["O", 0.481, 0.753, 0.4854], ["Ga", 0.2697, 0.2073, 0.0389], ["Nb", 0.257, 0.295, 0.7447], ["Ga", 0.0177, 0.2294, 0.6547], ["Nb", 0.4239, 0.9704, 0.7794], ["O", 0.1486, 0.0814, 0.4585], ["O", 0.379, 0.2918, 0.1005], ["O", 0.0702, 0.0697, 0.2177], ["O", 0.0164, 0.272, 0.4997], ["O", 0.1401, 0.284, 0.297], ["O", 0.5323, 0.5986, 0.1862], ["O", 0.013, 0.0666, 0.6551], ["O", 0.5911, 0.6783, 0.9666], ["O", 0.9244, 0.1601, 0.9442], ["Ga", 0.7408, 0.6249, 0.9746], ["Ga", 0.6308, 0.4826, 0.1848], ["Ga", 0.7888, 0.6732, 0.2316], ["Nb", 0.183, 0.2751, 0.4453], ["O", 0.9244, 0.9076, 0.8408], ["O", 0.2368, 0.4472, 0.7175], ["O", 0.2783, 0.8966, 0.5222], ["O", 0.799, 0.5963, 0.8329], ["O", 0.9161, 0.6918, 0.3081], ["O", 0.4201, 0.4859, 0.5454], ["Ga", 0.4724, 0.1702, 0.4194], ["Ga", 0.1684, 0.9847, 0.1282], ["O", 0.6104, 0.2561, 0.0022], ["O", 0.1831, 0.21, 0.6261], ["Ga", 0.929, 0.667, 0.4529], ["O", 0.8175, 0.4691, 0.6743], ["Nb", 0.518, 0.2362, 0.1406], ["Nb", 0.6849, 0.5401, 0.7092], ["O", 0.04, 0.4655, 0.8916], ["O", 0.539, 0.0779, 0.0827], ["O", 0.4971, 0.0327, 0.4931], ["O", 0.9663, 0.6813, 0.7574]]}, "run_times": ["r²SCAN and HSE06 on the channel's crystal in our DFT code (8 atoms): 26 s on 16 vCPUs (Intel Xeon).", "melt, quench and vibrations of the glass with PET-MAD, 6 runs (110 atoms): 2,118 to 2,703 s each on 4 vCPUs (AMD EPYC).", "r²SCAN relaxation of the glass in our DFT code, 6 runs (110 atoms): 186 to 774 s each on 16 vCPUs (AMD EPYC, Intel Xeon).", "levels of the glass in our DFT code, once with HSE06 and twice with dielectric-dependent PBE0, 6 runs (110 atoms): 382 to 676 s each on 16 vCPUs (AMD EPYC, Intel Xeon).", "melt and quench of the insulator on the channel with PET-MAD, 10 runs (226 atoms): 1,170 to 1,591 s each on 16 vCPUs (AMD EPYC).", "r²SCAN relaxation of the stack in our DFT code, 10 runs (226 atoms): 183 to 488 s each on 16 vCPUs (AMD EPYC, Intel Xeon)."]}